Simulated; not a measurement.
{"formula": "Li2WO4", "space_group": "R-3", "property": "spin–orbit splittings at the band edges", "method": {"name": "r²SCAN with spin–orbit coupling", "program": "dft", "known_error": "In our tests on 11 semiconductors with no atom heavier than tellurium, r²SCAN's split-off energies were typically 5% under the measured ones (in Carrier and Wei, arXiv:cond-mat/0403409), while its gaps are usually too narrow, and its spin splittings have had only one test against measurement (Sakano et al., arXiv:1205.3005)."}, "notes": ["The bands, and so the gap, were made self-consistent with spin–orbit coupling, with no atom moved.", "The crystal has an inversion, which with time reversal keeps every level twofold, so no band's spins are split.", "Coordinates of k are in the reciprocal axes of the conventional cell.", "The remaining notes are on the crystal's structure and ground state.", "In a wide-gap oxide of Ti, V, Nb, Ta, Mo or W, the gap in r²SCAN is typically 0 to 15% below the measured edge of absorption, by our tests."], "structure": {"cell": {"a": 14.336, "c": 9.553}, "sites": [["Li", "18f", 0.0191, 0.2112, 0.4135], ["Li", "18f", 0.0241, 0.2148, 0.085], ["W", "18f", 0.0202, 0.2157, 0.7493], ["O", "18f", 0.0008, 0.3287, 0.7477], ["O", "18f", 0.0913, 0.2166, 0.9034], ["O", "18f", 0.0884, 0.2143, 0.5942], ["O", "18f", 0.098, 0.2073, 0.2495]], "relaxed_in": "r²SCAN", "starting_structure": "a measured one from the Crystallography Open Database"}, "values": {"r²SCAN_gap_without_the_coupling_eV": 5.64, "r²SCAN_gap_with_the_coupling_eV": 5.6, "valence_top_at": "Γ", "conduction_bottom_at": "near zone-boundary point k = (1, 0, 0)", "valence_spin_splitting_meV": 0, "valence_spin_splitting_coefficient_α_eV_Å": 0, "conduction_spin_splitting_meV": 0, "conduction_spin_splitting_coefficient_α_eV_Å": 0}, "measured": ["Measured: optical gap 3.5 eV (indirect-transition Tauc fit, Kubelka-Munk Tauc plot).", "Measured: optical gap 3.5 eV (indirect allowed Tauc fit, UV-Vis Kubelka-Munk Tauc plot)."], "ground_state": {"method": "r²SCAN", "program": "dft", "energy_above_hull_meV_per_atom": 0, "magnetic_order": "none"}, "notes_on_the_results": {"notes": ["Without the coupling, neither edge is a threefold level that lies clear of the other bands, so no split-off energy is given."]}, "run_times": {"this_property": ["r²SCAN+SOC single point with band energies (42 atoms, 3×3×3 k-mesh, with a search for the band edges over many further k-points): 29 s on 16 vCPUs (AMD EPYC)."]}}